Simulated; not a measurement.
{"fragment": "Rh(CH2CHCHCH)Cp", "formula": "RhC9H10", "abbreviations": {"Cp": "cyclopentadienyl, C5H5"}, "face": "Rh(100)", "about": "Part of a network of reactions for the thermal atomic layer deposition of Rh on itself. The slab was cut from the crystal at rev-vdW-DF2's lattice (a = 3.811 Å), and is 7.6 Å thick, with its lowest 60% of atoms held. In rev-vdW-DF2 its surface energy is 14% above that of the lowest face that was tried, (111). In rev-vdW-DF2's tests of this slab with Cl, CO and an adatom, a finer k-mesh than the energies' moved an energy of adsorption by up to 0.01 eV (0.6%), a wider cell (where the site was the same) by 0.007 eV (0.4%), and more held layers by 0.02 eV (1.1%), where the percentages are of those energies' mean size.", "method": "Plane-wave PAW DFT. rev-vdW-DF2 made the structures and vibrations, from starts that learned potentials proposed, and r²SCAN+rVV10, optB88-vdW and RPBE are single points on those structures. optB88-vdW is close kin to rev-vdW-DF2, so their agreement shows little, and RPBE has no dispersion, so it binds large fragments too weakly. A star marks what is adsorbed. Each fragment is alone in its cell on a clean face, where a film that grows is crowded and rough. Energies are electronic, with no zero-point energy unless they say so. The slab is Rh125, with its lowest 75 atoms held, in a cell of 1.82 nm² by 25 Å, with a dipole correction. Its k-mesh is 2×2 shifted for structures and 3×3 shifted for energies, which are extrapolated from a Gaussian smearing of 0.2 eV. Each energy had a search for lower electronic states. rev-vdW-DF2's also tested for a magnet, and the other methods have spin only where it found one. Free molecules and solids were relaxed in rev-vdW-DF2 too, in cells and meshes of their own, and each method has one cutoff for them and the slab. Atoms count as bonded within 1.22 times the sum of their covalent radii plus 0.1 Å, and hollows of different stacking aren't told apart. Wavenumbers are with the slab held still, so by the reduced mass the stretch of a bond to one of its atoms is too low, by up to about half where that atom is much the lighter.", "search": "The learned potential PET-MAD relaxed 112 starts, which were made by docking it at random sites. It then tried 96 changes to the lowest. Another learned potential relaxed 144 more starts. DFT relaxed 4 of the proposed structures.", "known_errors": ["Against 9 binding energies of H, O and small molecules on Ru, Rh and Ir, derived from measurements, the mean absolute error was 0.33 eV (29% of the mean size) in rev-vdW-DF2, 0.49 (43%) in r²SCAN+rVV10, 0.33 (29%) in optB88-vdW and 0.29 (25%) in RPBE. In rev-vdW-DF2, all of them were too strong. RPBE's error is mostly that of NH₃ and two alkanes, which it binds too weakly or not at all. In rev-vdW-DF2, 7 differences between them of over 0.2 eV (0.61 on average) were 25% off, and 100% had the right sign. So rev-vdW-DF2 missed our pass mark (0.2 eV and 25%, with differences under 50% off and 85% right in sign). Trends between faces are barely tested. No measured case had a halogen, a precursor or a large ligand, or was on Mo or a compound.", "In all 26 whole reactions that were checked against tabulated enthalpies (of metal halides, carbonyls and RuO₄), all four methods put the way from the gaseous precursor to the film too far uphill, by a mean 1.6 to 1.9 eV a molecule (47% to 57% of the mean size). Their spread doesn't show this error, and how it's shared among the steps is unknown.", "A random 75 early fragments were searched again, about three times as hard and from another seed. In rev-vdW-DF2 that found a state over 0.1 eV lower (3% of a mean formation energy) in 6 of them, by at most 0.8 eV. The larger ones among them had had about 50 to 65 starts on PET-MAD, where later ones have 112."], "first_starts_that_became_something_else_on_PET-MAD": {"Rh(cyclo[CCHCHCHCH])(CH2CHCHCH)* + H*": 9, "Rh(CH2CCHCH)(Cp)* + H*": 5, "Rh(CH2CHCCH)(Cp)* + H*": 2, "RhH(cyclo[CCHCHCHCH])(CH2CCHCH)* + H*": 1, "others": 4}, "formation_energy_eV": {"reaction": "Rh(solid) + 9 CH4(g) → Rh(CH2CHCHCH)(Cp)* + 13 H2(g)", "rev-vdW-DF2": 7.08, "r²SCAN+rVV10": 7.73, "optB88-vdW": 7.24, "RPBE": 10.73, "range": "3.65 eV, 45% of their mean size (0.65 eV without RPBE)", "signs": "agree"}, "in_rev-vdW-DF2": {"bonded": "Rh to 4 Rh; C to 1 Rh (×8)", "bonds_to_the_slab_Å": {"Rh1–Rh(s)": [2.52, 2.54, 2.62, 2.74], "C2–Rh(s)": [2.11], "C4–Rh(s)": [2.26], "C8–Rh(s)": [2.25], "C10–Rh(s)": [2.1], "C12–Rh(s)": [2.06], "C14–Rh(s)": [2.22], "C16–Rh(s)": [2.13], "C18–Rh(s)": [2.13]}, "own_bonds_Å": {"C2–C4": 1.48, "Rh1–C6": 2.05, "C4–C6": 1.48, "C6–C8": 1.47, "C2–C10": 1.48, "C8–C10": 1.48, "Rh1–C12": 2.09, "C12–C14": 1.46, "C14–C16": 1.47, "C16–C18": 1.47}, "bader_charge_e": -0.44, "bader_charges_e": {"Rh1": 0.21, "C2": -0.1, "C4": -0.09, "C6": -0.13, "C8": -0.09, "C10": -0.09, "C12": -0.25, "C14": -0.09, "C16": -0.08, "C18": -0.13}, "work_function_eV": {"clean": 5.37, "with_it": 4.57}, "d_band_centre_of_the_bonded_atoms_when_clean_eV": -1.69, "largest_move_of_a_slab_atom_Å": 0.23, "wavenumbers_cm-1": "102 112 121 125 145 153 168 185 268 305 322 351 384 417 429 471 490 531 581 605 680 715 729 742 745 771 783 792 853 863 878 878 888 910 949 972 986 993 1009 1032 1102 1145 1188 1219 1232 1269 1297 1304 1307 1362 2594 2754 2946 2958 2968 2981 2987 3000 3066 3069", "poses_and_their_eV_above_it_on_the_structures_mesh": [["Rh to 4 Rh; C to 1 Rh (×8)", 0.0], ["Rh to 4 Rh; C to 1 Rh (×4)", 0.27]], "structure_Å": "Rh1 0.00 0.00 1.76; C2 0.62 -4.04 2.01; H3 1.16 -4.86 2.49; C4 1.06 -2.65 2.23; H5 2.02 -2.46 2.70; C6 -0.13 -1.86 2.61; H7 -0.14 -1.28 3.57; C8 -1.31 -2.65 2.23; H9 -2.29 -2.46 2.69; C10 -0.86 -4.04 2.01; H11 -1.40 -4.87 2.49; C12 1.10 1.78 1.91; H13 2.04 1.66 2.47; C14 0.46 3.08 2.06; H15 0.98 3.82 2.69; C16 -1.00 3.20 2.02; H17 -1.42 4.09 2.53; C18 -1.80 1.96 2.05; H19 -1.41 1.18 2.77; H20 -2.87 2.11 2.27; Rh(s) -1.49 -1.69 0.21; Rh(s) -1.56 1.13 0.11; Rh(s) 1.30 -1.67 0.20; Rh(s) 1.37 1.13 -0.02; Rh(s) 1.24 -4.32 0.01; Rh(s) -1.43 -4.33 0.00; Rh(s) 1.24 3.75 0.09; Rh(s) -1.44 3.76 0.01"}, "notes_on_the_results": {"doubts": ["It has a ring that lies on the slab, and holds its Rh by only one carbon, so it's well on the way to splitting."]}, "run_times": ["a search for a fragment's poses with the learned potential PET-MAD (145 atoms): 2,091 s on 16 vCPUs (Intel Xeon).", "relaxations with a learned potential, and not DFT (145 atoms): 36 s on one shared H100.", "rev-vdW-DF2 relaxation of a slab, 5 runs (125 to 145 atoms): 209 to 2,120 s each on 16 vCPUs (AMD EPYC, Intel Xeon).", "a run of the DFT code that needed more memory, 2 runs (125 to 145 atoms): 912 to 1,079 s each on 16 vCPUs (Intel Xeon).", "rev-vdW-DF2 single point on a slab, with a search for lower electronic states, 2 runs (125 to 145 atoms): 515 to 1,073 s each on 32 vCPUs (AMD EPYC, Intel Xeon).", "r²SCAN+rVV10 single point on a slab, with a search for lower electronic states, 2 runs (125 to 145 atoms): 561 to 861 s each on 16 vCPUs (Intel Xeon).", "optB88-vdW single point on a slab, with a search for lower electronic states, 2 runs (125 to 145 atoms): 151 to 264 s each on 16 vCPUs (AMD EPYC).", "RPBE single point on a slab, with a search for lower electronic states, 2 runs (125 to 145 atoms): 151 to 285 s each on 16 vCPUs (AMD EPYC, Intel Xeon).", "rev-vdW-DF2 single point on a slab, with a search for lower electronic states (125 atoms): 210 s on 16 vCPUs (Intel Xeon).", "rev-vdW-DF2 force constants of an adsorbate by finite differences in the DFT code, 4 runs (145 atoms): 1,484 to 1,690 s each on 16 vCPUs (AMD EPYC)."]}